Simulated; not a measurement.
{"formula": "Sb4Se3S3", "space_group": "P2_1/m", "property": "a calculation that gave no result", "of": {"calculation": "a search for hops in a learned potential", "settings": {"ion": "S", "by": "interstitial"}}, "method": {"name": "a search for hops in a learned potential, for the crystal as relaxed in r²SCAN+rVV10", "program": "UPET 0.3.1, and the DFT code"}, "notes": ["The remaining notes are on the crystal's structure and ground state.", "Without spin–orbit coupling, a narrow gap in r²SCAN+rVV10 of a compound of Sb, Te, Hg or Tl can be too wide as well as too narrow."], "structure": {"cell": {"a": 11.366, "b": 3.913, "c": 11.876, "beta": 91}, "sites": [["Sb", "2e", 0.0246, 0.25, 0.3555], ["Sb", "2e", 0.4655, 0.25, 0.858], ["Sb", "2e", 0.6762, 0.25, 0.5312], ["Sb", "2e", 0.8296, 0.25, 0.0269], ["Se", "2e", 0.443, 0.25, 0.3698], ["Se", "2e", 0.697, 0.25, 0.2094], ["Se", "2e", 0.817, 0.25, 0.7128], ["S", "2e", 0.0586, 0.25, 0.8836], ["S", "2e", 0.1237, 0.25, 0.5415], ["S", "2e", 0.3784, 0.25, 0.0462]], "relaxed_in": "r²SCAN+rVV10", "starting_structure": "an ordered model of a disordered alloy, made by putting other elements into a structure from the Materials Project or the Crystallography Open Database and relaxing it with the learned potential PET-OMat"}, "ground_state": {"method": "r²SCAN+rVV10", "program": "dft", "energy_above_hull_meV_per_atom": 1, "magnetic_order": "none"}, "notes_on_the_results": {"notes": ["No barrier is given for interstitial S, since the search in the learned potential failed to reach the saddle of a hop that may decide the barrier, and a second search, in PET-OMat, gave no sound path either. So DFT had no sound path to calculate. The search ran in the learned potential PET-MAD, in a supercell of 60 atoms that repeats every 11.4 Å, with the crystal's lattice held. The interstitial and its saddles were then relaxed again in a cell of 240 atoms (20.1 Å), whose energies are given. The potential has no notion of charge. The interstitial can rest in several forms. Form A is a pair of S atoms 2.04 Å apart that share one S1 site. Form B, which is 0.30 eV higher, is at (0.27, 0.25, 0.10), with 2 Sb at 2.75 to 2.80 Å and 1 S at 2.01 Å. Form C, which is 0.38 eV higher, is at (0.23, 0.25, 0.59), with 2 Sb at 2.75 Å and 1 S at 2.01 Å. Form D, which is 0.49 eV higher, is at (0.24, 0.00, 0.17), with 1 Se at 2.22 Å and 1 Sb at 2.55 Å. Energies are counted from the interstitial's lowest form. The interstitial's lowest hops are one from form B to form D, of 1.29 Å, with its saddle at 0.66 eV; one from form C to form C, of 3.91 Å along b, at 0.70 eV; one from form B to form B, of 3.91 Å along b, at 0.79 eV. Of 40 candidate hops, 4 were followed to a saddle, and 1 of those proved to be several hops in a row. As the potential relaxes them, without DFT, the hops that it followed to a saddle cross the crystal along b at 0.70 eV, which is at best an upper limit. That figure doesn't count as a value. Halfway along, and roughly relaxed by the potential in the smaller cell, 2 hops whose saddles weren't reached lie at 0.46 eV and 0.56 eV. The search broke down there, so that is no result. Their bands had their highest images at 7.00 eV and 1.48 eV when given up, which is no result either. The search was then repeated with PET-OMat as the potential. As the potential relaxes them, without DFT, the hops that it followed to a saddle cross the crystal along b at 0.77 eV, which is at best an upper limit. That figure doesn't count as a value. Halfway along, and roughly relaxed by the potential in the smaller cell, 2 hops whose saddles weren't reached lie at 0.20 eV (though its saddle is probably over 0.31) and 0.51 eV. The search broke down there, so that is no result. One of their bands had its highest image at 5.23 eV when given up, which is no result either. Every barrier, place, length and energy here, but the perfect crystal's, comes from structures that the learned potential relaxed and DFT didn't. Fixed settings of the search for hops, unless a run says otherwise: BFGS relaxes the defect's forms to 0.015 eV/Å or for 150 steps, whichever comes first. A band starts with 5 to 9 images between its ends, and has springs of 1 eV/Å² and the improved tangent. FIRE moves it to 0.3 eV/Å or for 25 steps, and then, with its top image climbing and looser limits for the others, to 0.04 eV/Å or for 80 steps. A band that passes a resting place is split there. A top image that hasn't settled is then moved on its own, by BFGS. A hop is given up if its ends relax to other places, if over 0.12 eV/Å is left on its top image, or if an atom jumps over 2.2 Å between images. In a larger cell BFGS relaxes each form and saddle to 0.01 eV/Å or for 110 steps, with a saddle kept from moving along its band. Any band still running 120 minutes into the search is stopped, and so is any relaxation at 180 minutes. Within one search, any second potential only recalculates the energies, with no atom moved, and its figures aren't given here."]}, "run_times": {"this_calculation": ["The learned potential PET-MAD, relaxations and nudged elastic bands for an interstitial's hops (61 atoms, at least 4 paths, minima and saddles relaxed again with 241 atoms): 32 min on 16 vCPUs (Intel Xeon).", "The learned potential PET-OMat, relaxations and nudged elastic bands for an interstitial's hops (61 atoms, at least 11 paths, minima and saddles relaxed again with 241 atoms): 57 min on 16 vCPUs (AMD EPYC).", "Together these used 24 vCPU-hours."]}}